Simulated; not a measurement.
{"step": "CHCCHCC* → CCHCC* + CH*", "face": "Ru(0001)", "about": "Part of a network of reactions for the thermal atomic layer deposition of Ru on itself. The slab was cut from the crystal at rev-vdW-DF2's lattice (a = 2.711, c = 4.276 Å), and is 6.4 Å thick, with its lowest 50% of atoms held. In rev-vdW-DF2's tests of this slab with Cl, CO and an adatom, a finer k-mesh than the energies' moved an energy of adsorption by up to 0.01 eV (0.5%), a wider cell (where the site was the same) by 0.01 eV (0.6%), and more held layers by 0.07 eV (3.3%), where the percentages are of those energies' mean size.", "method": "Plane-wave PAW DFT in our DFT code. rev-vdW-DF2 made the structures and vibrations, from starts that learned potentials proposed, and r²SCAN+rVV10, optB88-vdW and RPBE are single points on those structures. optB88-vdW is close kin to rev-vdW-DF2, so their agreement shows little, and RPBE has no dispersion, so it binds large fragments too weakly. A star marks what is adsorbed. Each fragment is alone in its cell on a clean face, where a film that grows is crowded and rough. Energies are electronic, with no zero-point energy unless they say so. The slab is Ru64, with its lowest 32 atoms held, in a cell of 1.02 nm² by 22.5 Å, with a dipole correction. Its k-mesh is 2×2 shifted for structures and 3×3 shifted for energies, which are extrapolated from a Gaussian smearing of 0.2 eV. Each energy had a search for lower electronic states. rev-vdW-DF2's also tested for a magnet, and the other methods have spin only where it found one. Wavenumbers are with the slab held still, so by the reduced mass the stretch of a bond to one of its atoms is too low, by up to about half where that atom is much the lighter. Reactants and products are each at their lowest found, and apart, from runs that aren't among those timed here. Atoms count as bonded within 1.22 times the sum of their covalent radii plus 0.1 Å, and hollows of different stacking aren't told apart.", "search": "The learned potential PET-MAD began 18 scans and 40 guesses with the bonds half made, and refined the lowest, which it also tried at 24 other places. Another learned potential climbed from 32 copies of the lowest tops. DFT tried 4 of the lowest paths, and a lower one may exist. Moves between sites and conformers are taken to be faster than the step. One calculator jumped between all these structures, which is the likely cause of any warning on its trajectory's energy.", "known_errors": ["Against 15 barriers of small molecules on Ru, Rh, Ir and NiAl, derived from measurements (three are those of functionals that match molecular beams, one of them RPBE), the mean absolute error was 0.41 eV (46% of the mean size) in rev-vdW-DF2, 0.50 (55%) in r²SCAN+rVV10, 0.35 (39%) in optB88-vdW and 0.16 (18%) in RPBE. On average rev-vdW-DF2 put the 7 from the gas 0.56 eV (77%) too low, the 5 splittings on the surface 0.29 eV (31%) too low and the 3 recombinations 0.28 eV (22%) too high. In rev-vdW-DF2, 29 differences between them of over 0.2 eV (0.87 on average) were 58% off, and 86% had the right sign. So rev-vdW-DF2 missed our pass mark (0.2 eV and 25%, with differences under 50% off and 85% right in sign). RPBE met it. Trends between faces are barely tested. No measured case had a halogen, a precursor or a large ligand, or was on Mo or a silicide.", "A random 162 steps were searched again on PET-MAD alone, about three times as hard and from another seed. In rev-vdW-DF2 its top was over 0.1 eV lower (about 14% of a typical barrier) in 24, and that much higher in 11. Only 10 of the lower ones were converged saddles that lead to the products, and those were at most 0.5 eV lower.", "As a test of the program alone, VASP made r²SCAN+rVV10 single points on the same structures for 1099 steps of smaller fragments without spin. Its barriers differed from our DFT code's by a mean 0.004 eV (0.6% of their mean size), and by at most 0.03."], "outcome": "The top is a saddle that was converged on DFT's forces, with a negative curvature along its mode. DFT relaxations from its two sides gave the structures before and after it. Those could stop at 0.05 eV/Å, so either may be a shelf and no true minimum.", "top_above_the_reactants_eV": {"rev-vdW-DF2": 1.22, "r²SCAN+rVV10": 1.25, "optB88-vdW": 1.25, "RPBE": 1.24, "range": "0.03 eV, 2% of their mean size (0.03 eV without RPBE)"}, "reaction_energy_eV": {"rev-vdW-DF2": 0.07, "r²SCAN+rVV10": -0.01, "optB88-vdW": 0.07, "RPBE": 0.09, "range": "0.10 eV, of values near zero (0.08 eV without RPBE)", "signs": "too near zero to tell"}, "rates": {"about": "By transition-state theory, at kT/h over the highest in free energy of the top and the two sides, with no tunnelling, diffusion or count of equivalent paths. Where two fragments meet, a constant is per site, and is to be multiplied by both coverages. The adsorbate's atoms vibrate harmonically on a rigid slab, with imaginary modes and those under 50 cm⁻¹ raised to that, which understates the entropy of what is loosely bound.", "°C": [200, 300, 400], "forward": {"rev-vdW-DF2_zero_point_change_to_the_top_eV": -0.09, "rev-vdW-DF2_prefactor_over_the_top_at_300_°C_per_s": "1.2e+13", "log10_rate_constant_per_s": {"rev-vdW-DF2": [0.9, 3.1, 4.7], "r²SCAN+rVV10": [0.6, 2.8, 4.4], "optB88-vdW": [0.6, 2.9, 4.4], "RPBE": [0.7, 2.9, 4.5], "range": [0.3, 0.3, 0.3], "range_without_RPBE": [0.3, 0.3, 0.3]}}, "backward": {"rev-vdW-DF2_zero_point_change_to_the_top_eV": -0.02, "rev-vdW-DF2_prefactor_over_the_top_at_300_°C_per_s": "9.9e+12", "log10_rate_constant_per_s": {"rev-vdW-DF2": [0.9, 3.0, 4.5], "r²SCAN+rVV10": [-0.2, 2.1, 3.7], "optB88-vdW": [0.6, 2.8, 4.3], "RPBE": [0.9, 3.1, 4.6], "range": [1.1, 1.0, 0.9], "range_without_RPBE": [1.1, 0.9, 0.8]}}}, "in_rev-vdW-DF2": {"apart": {"CHCCHCC*": "C to 3 Ru (×2); C to 1 Ru; C to 2 Ru (×2)", "CH*": "C to 3 Ru", "CCHCC*": "C to 3 Ru (×2); C to 2 Ru; C to 1 Ru"}, "along_the_path": {"before": {"eV_against_the_top_on_the_structures_mesh": -1.2, "parting_C5–C6_Å": 1.39, "bonded": "C to 3 Ru (×2); C to 1 Ru; C to 2 Ru (×2)"}, "top": {"eV_against_the_top_on_the_structures_mesh": 0.0, "parting_C5–C6_Å": 2.03, "bonded": "C to 3 Ru (×2); C to 2 Ru (×2); C to 1 Ru"}, "after": {"eV_against_the_top_on_the_structures_mesh": -1.04, "parting_C5–C6_Å": 2.8, "bonded": "C to 3 Ru (×3); C to 2 Ru; C to 1 Ru"}}, "at_the_top": {"bonds_to_the_slab_Å": {"C1–Ru(s)": [2.02, 2.11, 2.17], "C2–Ru(s)": [2.15, 2.4], "C3–Ru(s)": [2.29], "C5–Ru(s)": [1.9, 2.08], "C6–Ru(s)": [2.02, 2.08, 2.13]}, "own_bonds_Å": {"C1–C2": 1.35, "C2–C3": 1.42, "C3–H4": 1.09, "C3–C5": 1.43, "C6–H7": 1.1}, "bader_charge_e": -1.36, "bader_charges_e": {"C1": -0.37, "C2": -0.35, "C3": 0.02, "H4": 0.09, "C5": -0.34, "C6": -0.51, "H7": 0.09}, "work_function_eV": {"clean": 5.3, "with_it": 4.81}, "d_band_centre_of_the_bonded_atoms_when_clean_eV": -1.46, "largest_move_of_a_slab_atom_Å": 0.15, "wavenumbers_cm-1": "432i 179 227 256 323 350 368 395 431 480 523 553 684 752 846 912 1157 1258 1566 3004 3063", "structure_Å": "C1 0.00 0.00 1.40; C2 0.27 -1.27 1.75; C3 0.50 -2.59 2.24; H4 0.02 -3.04 3.11; C5 1.56 -3.17 1.47; C6 2.69 -4.85 1.38; H7 2.83 -4.96 2.47; Ru(s) -1.38 -0.86 0.06; Ru(s) 0.06 1.55 0.11; Ru(s) 1.46 -0.82 0.02; Ru(s) 0.00 -3.21 0.09; Ru(s) 2.86 -3.18 0.08; Ru(s) 1.32 -5.59 0.09; Ru(s) 4.15 -5.55 0.09"}}, "run_times": ["a search for a fragment's poses with the learned potential PET-MAD (71 atoms): 398 s on 16 vCPUs (AMD EPYC).", "a search for a step's saddles with the learned potential PET-MAD (71 atoms): 1,382 s on 16 vCPUs (AMD EPYC).", "rev-vdW-DF2 search for a saddle and its ends in our DFT code, with the learned potential PET-MAD choosing the steps, 2 runs (71 atoms): 555 to 933 s each on 16 vCPUs (AMD EPYC).", "rev-vdW-DF2 relaxation of a slab in our DFT code (64 atoms): 29 s on 16 vCPUs (AMD EPYC).", "rev-vdW-DF2 single point on a slab in our DFT code, with a search for lower electronic states, 3 runs (64 to 71 atoms): 16 to 360 s each on 16 vCPUs (AMD EPYC).", "r²SCAN+rVV10 single point on a slab in our DFT code, with a search for lower electronic states, 2 runs (64 to 71 atoms): 130 to 199 s each on 16 vCPUs (AMD EPYC).", "optB88-vdW single point on a slab in our DFT code, with a search for lower electronic states, 2 runs (64 to 71 atoms): 32 to 59 s each on 16 vCPUs (AMD EPYC).", "RPBE single point on a slab in our DFT code, with a search for lower electronic states, 2 runs (64 to 71 atoms): 24 to 49 s each on 16 vCPUs (AMD EPYC).", "searches for saddles and their ends with a learned potential, and not DFT (71 atoms): 18 s on one shared H100.", "rev-vdW-DF2 force constants of an adsorbate by finite differences in our DFT code, 2 runs (71 atoms): 343 to 387 s each on 16 vCPUs (AMD EPYC)."]}